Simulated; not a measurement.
{"series": "On CdF₂(111), one Cd atom takes one OCH₃ after another", "what_changes": "their number", "about": "These values are gathered from the members' own records, and the series may have further members that aren't given here. A pair of members is compared in the methods that have both. The methods disagree on it if two put it in opposite orders, each by more than any stated margin, and it's otherwise too close to tell if one is within that margin. Signs are counted likewise. A percentage is null where the mean size is within the margin. Agreement between methods doesn't show that they're right.", "quantities": [{"quantity": "the energy to take up the last ligand from its acid, in eV", "methods_and_checks": ["A model of a step in thermal atomic layer etching. Materials and reagents are varied systematically, so this pair needn't be a known or workable etch. Each value is the energy of its equation's right side less the left, so a large positive one is a very unfavourable step. What isn't in square brackets is a gas. Each gas is the one written molecule, though some would condense or form dimers, as those of Al and Ga do strongly. Plane-wave PAW DFT, with no zero-point terms. Learned potentials proposed the structures, r²SCAN+rVV10 converged them, and any other method is a single point on those. RPBE has no dispersion term, so can put a state that dispersion binds, as it does a large adsorbed molecule, far too high. This sort missed our check against the temperatures at which chlorosilanes and TiCl₄ begin to etch fluoride powders, which tests only an order. Over 17 cases, the energy of an atom's whole removal from one flat face in r²SCAN+rVV10 put 28 of 38 like pairs (74%) in the measured order, where the mark was 75% and chance gives 50%. Those cases rest on seven slabs, and no other ligand or sort of surface was tested. With two or more ligands on the atom, one search alone can miss a far lower form. "], "members": [{"member": "1", "note": "[surface] + CH₃OH → [Cd with 1 OCH₃] + HF. By a learned potential, the surface with 1 OCH₃ on its Cd atom and 1 F fewer is metastable by about 0.7 eV.", "r²SCAN+rVV10": 0.3, "HSE06-D3(BJ)": 0.24, "rev-vdW-DF2": 0.2, "RPBE": 0.44, "ωB97M-V": 0.3}, {"member": "2", "note": "[Cd with 1 OCH₃] + CH₃OH → [Cd with 2 OCH₃] + HF. By a learned potential, the surface with 2 OCH₃ on its Cd atom and 2 F fewer is metastable by about 0.8 eV.", "r²SCAN+rVV10": 0.33, "HSE06-D3(BJ)": 0.27, "rev-vdW-DF2": 0.23, "RPBE": 0.49, "ωB97M-V": 0.33}], "agreement": {"margin": 0.03, "all methods but RPBE": {"on_each_member's_sign": {"agree": 2, "disagree": 0}, "on_each_pair's_order": {"agree": 0, "disagree": 0, "too_close_to_tell": 1}}, "all methods": {"on_each_member's_sign": {"agree": 2, "disagree": 0}, "on_each_pair's_order": {"agree": 0, "disagree": 0, "too_close_to_tell": 1}}, "HSE06-D3(BJ) against r²SCAN+rVV10": {"on_each_member's_sign": {"agree": 2, "disagree": 0}, "on_each_pair's_order": {"agree": 0, "disagree": 0, "too_close_to_tell": 1}, "mean_difference": -0.06, "mean_absolute_difference_as_percent_of_the_mean_size": 19.0, "mean_absolute_difference_in_changes_between_members_as_percent_of_their_mean_size": 0.0}, "rev-vdW-DF2 against r²SCAN+rVV10": {"on_each_member's_sign": {"agree": 2, "disagree": 0}, "on_each_pair's_order": {"agree": 0, "disagree": 0, "too_close_to_tell": 1}, "mean_difference": -0.1, "mean_absolute_difference_as_percent_of_the_mean_size": 31.7, "mean_absolute_difference_in_changes_between_members_as_percent_of_their_mean_size": 0.0}, "ωB97M-V against r²SCAN+rVV10": {"on_each_member's_sign": {"agree": 2, "disagree": 0}, "on_each_pair's_order": {"agree": 0, "disagree": 0, "too_close_to_tell": 1}, "mean_difference": 0.0, "mean_absolute_difference_as_percent_of_the_mean_size": 0.0, "mean_absolute_difference_in_changes_between_members_as_percent_of_their_mean_size": 0.0}, "RPBE against r²SCAN+rVV10": {"on_each_member's_sign": {"agree": 2, "disagree": 0}, "on_each_pair's_order": {"agree": 0, "disagree": 0, "too_close_to_tell": 1}, "mean_difference": 0.15, "mean_absolute_difference_as_percent_of_the_mean_size": 47.6, "mean_absolute_difference_in_changes_between_members_as_percent_of_their_mean_size": 66.7}}}, {"quantity": "the energy for the atom to leave with its ligands, in eV", "methods_and_checks": ["A model of a step in thermal atomic layer etching. Materials and reagents are varied systematically, so this pair needn't be a known or workable etch. Each value is the energy of its equation's right side less the left, so a large positive one is a very unfavourable step. What isn't in square brackets is a gas. Each gas is the one written molecule, though some would condense or form dimers, as those of Al and Ga do strongly. Plane-wave PAW DFT, with no zero-point terms. Learned potentials proposed the structures, r²SCAN+rVV10 converged them, and any other method is a single point on those. RPBE has no dispersion term, so can put a state that dispersion binds, as it does a large adsorbed molecule, far too high. This sort missed our check against the temperatures at which chlorosilanes and TiCl₄ begin to etch fluoride powders, which tests only an order. Over 17 cases, the energy of an atom's whole removal from one flat face in r²SCAN+rVV10 put 28 of 38 like pairs (74%) in the measured order, where the mark was 75% and chance gives 50%. Those cases rest on seven slabs, and no other ligand or sort of surface was tested. With two or more ligands on the atom, one search alone can miss a far lower form. "], "members": [{"member": "1", "note": "[Cd with 1 OCH₃] → [vacancy] + CdF(OCH₃). By a learned potential, the surface with 1 OCH₃ on its Cd atom and 1 F fewer is metastable by about 0.7 eV.", "r²SCAN+rVV10": 4.88, "HSE06-D3(BJ)": 4.36, "rev-vdW-DF2": 3.93, "RPBE": 2.39, "ωB97M-V": 4.85}, {"member": "2", "note": "[Cd with 2 OCH₃] → [vacancy] + Cd(OCH₃)₂. By a learned potential, the surface with 2 OCH₃ on its Cd atom and 2 F fewer is metastable by about 0.8 eV.", "r²SCAN+rVV10": 4.98, "HSE06-D3(BJ)": 4.51, "rev-vdW-DF2": 4.1, "RPBE": 2.37, "ωB97M-V": 4.99}], "agreement": {"margin": 0.03, "all methods but RPBE": {"on_each_member's_sign": {"agree": 2, "disagree": 0}, "on_each_pair's_order": {"agree": 1, "disagree": 0}}, "all methods": {"on_each_member's_sign": {"agree": 2, "disagree": 0}, "on_each_pair's_order": {"agree": 0, "disagree": 0, "too_close_to_tell": 1}}, "HSE06-D3(BJ) against r²SCAN+rVV10": {"on_each_member's_sign": {"agree": 2, "disagree": 0}, "on_each_pair's_order": {"agree": 1, "disagree": 0}, "mean_difference": -0.495, "mean_absolute_difference_as_percent_of_the_mean_size": 10.0, "mean_absolute_difference_in_changes_between_members_as_percent_of_their_mean_size": 50.0}, "rev-vdW-DF2 against r²SCAN+rVV10": {"on_each_member's_sign": {"agree": 2, "disagree": 0}, "on_each_pair's_order": {"agree": 1, "disagree": 0}, "mean_difference": -0.915, "mean_absolute_difference_as_percent_of_the_mean_size": 18.6, "mean_absolute_difference_in_changes_between_members_as_percent_of_their_mean_size": 70.0}, "ωB97M-V against r²SCAN+rVV10": {"on_each_member's_sign": {"agree": 2, "disagree": 0}, "on_each_pair's_order": {"agree": 1, "disagree": 0}, "mean_difference": -0.01, "mean_absolute_difference_as_percent_of_the_mean_size": 0.4, "mean_absolute_difference_in_changes_between_members_as_percent_of_their_mean_size": 40.0}, "RPBE against r²SCAN+rVV10": {"on_each_member's_sign": {"agree": 2, "disagree": 0}, "on_each_pair's_order": {"agree": 0, "disagree": 0, "too_close_to_tell": 1}, "mean_difference": -2.55, "mean_absolute_difference_as_percent_of_the_mean_size": 51.7, "mean_absolute_difference_in_changes_between_members_as_percent_of_their_mean_size": 120.0}}}, {"quantity": "the energy of the whole removal from this site, in eV", "methods_and_checks": ["A model of a step in thermal atomic layer etching. Materials and reagents are varied systematically, so this pair needn't be a known or workable etch. Each value is the energy of its equation's right side less the left, so a large positive one is a very unfavourable step. What isn't in square brackets is a gas. Each gas is the one written molecule, though some would condense or form dimers, as those of Al and Ga do strongly. Plane-wave PAW DFT, with no zero-point terms. Learned potentials proposed the structures, r²SCAN+rVV10 converged them, and any other method is a single point on those. RPBE has no dispersion term, so can put a state that dispersion binds, as it does a large adsorbed molecule, far too high. This sort missed our check against the temperatures at which chlorosilanes and TiCl₄ begin to etch fluoride powders, which tests only an order. Over 17 cases, the energy of an atom's whole removal from one flat face in r²SCAN+rVV10 put 28 of 38 like pairs (74%) in the measured order, where the mark was 75% and chance gives 50%. Those cases rest on seven slabs, and no other ligand or sort of surface was tested. With two or more ligands on the atom, one search alone can miss a far lower form. "], "members": [{"member": "1", "note": "[surface] + CH₃OH → [vacancy] + CdF(OCH₃) + HF.", "r²SCAN+rVV10": 5.18, "HSE06-D3(BJ)": 4.6, "rev-vdW-DF2": 4.13, "RPBE": 2.83, "ωB97M-V": 5.16}, {"member": "2", "note": "[surface] + 2 CH₃OH → [vacancy] + Cd(OCH₃)₂ + 2 HF.", "r²SCAN+rVV10": 5.62, "HSE06-D3(BJ)": 5.03, "rev-vdW-DF2": 4.53, "RPBE": 3.3, "ωB97M-V": 5.63}], "agreement": {"margin": 0.03, "all methods but RPBE": {"on_each_member's_sign": {"agree": 2, "disagree": 0}, "on_each_pair's_order": {"agree": 1, "disagree": 0}}, "all methods": {"on_each_member's_sign": {"agree": 2, "disagree": 0}, "on_each_pair's_order": {"agree": 1, "disagree": 0}}, "HSE06-D3(BJ) against r²SCAN+rVV10": {"on_each_member's_sign": {"agree": 2, "disagree": 0}, "on_each_pair's_order": {"agree": 1, "disagree": 0}, "mean_difference": -0.585, "mean_absolute_difference_as_percent_of_the_mean_size": 10.8, "mean_absolute_difference_in_changes_between_members_as_percent_of_their_mean_size": 2.3}, "rev-vdW-DF2 against r²SCAN+rVV10": {"on_each_member's_sign": {"agree": 2, "disagree": 0}, "on_each_pair's_order": {"agree": 1, "disagree": 0}, "mean_difference": -1.07, "mean_absolute_difference_as_percent_of_the_mean_size": 19.8, "mean_absolute_difference_in_changes_between_members_as_percent_of_their_mean_size": 9.1}, "ωB97M-V against r²SCAN+rVV10": {"on_each_member's_sign": {"agree": 2, "disagree": 0}, "on_each_pair's_order": {"agree": 1, "disagree": 0}, "mean_difference": -0.005, "mean_absolute_difference_as_percent_of_the_mean_size": 0.3, "mean_absolute_difference_in_changes_between_members_as_percent_of_their_mean_size": 6.8}, "RPBE against r²SCAN+rVV10": {"on_each_member's_sign": {"agree": 2, "disagree": 0}, "on_each_pair's_order": {"agree": 1, "disagree": 0}, "mean_difference": -2.33, "mean_absolute_difference_as_percent_of_the_mean_size": 43.2, "mean_absolute_difference_in_changes_between_members_as_percent_of_their_mean_size": 6.8}}}, {"quantity": "the energy of the whole removal from the bulk crystal, in eV", "methods_and_checks": ["A model of a step in thermal atomic layer etching. Materials and reagents are varied systematically, so this pair needn't be a known or workable etch. Each value is the energy of its equation's right side less the left, so a large positive one is a very unfavourable step. What isn't in square brackets is a gas. Each gas is the one written molecule, though some would condense or form dimers, as those of Al and Ga do strongly. Plane-wave PAW DFT, with no zero-point terms. Learned potentials proposed the structures, r²SCAN+rVV10 converged them, and any other method is a single point on those. RPBE has no dispersion term, so can put a state that dispersion binds, as it does a large adsorbed molecule, far too high. This sort missed our check against the temperatures at which chlorosilanes and TiCl₄ begin to etch fluoride powders, which tests only an order. Over 17 cases, the energy of an atom's whole removal from one flat face in r²SCAN+rVV10 put 28 of 38 like pairs (74%) in the measured order, where the mark was 75% and chance gives 50%. Those cases rest on seven slabs, and no other ligand or sort of surface was tested. With two or more ligands on the atom, one search alone can miss a far lower form. "], "members": [{"member": "1", "note": "[Cd's share of the crystal] + CH₃OH → CdF(OCH₃) + HF.", "r²SCAN+rVV10": 3.7, "HSE06-D3(BJ)": 3.34, "rev-vdW-DF2": 2.87, "RPBE": 1.92, "ωB97M-V": 3.64}, {"member": "2", "note": "[Cd's share of the crystal] + 2 CH₃OH → Cd(OCH₃)₂ + 2 HF.", "r²SCAN+rVV10": 4.14, "HSE06-D3(BJ)": 3.76, "rev-vdW-DF2": 3.28, "RPBE": 2.39, "ωB97M-V": 4.11}], "agreement": {"margin": 0.03, "all methods but RPBE": {"on_each_member's_sign": {"agree": 2, "disagree": 0}, "on_each_pair's_order": {"agree": 1, "disagree": 0}}, "all methods": {"on_each_member's_sign": {"agree": 2, "disagree": 0}, "on_each_pair's_order": {"agree": 1, "disagree": 0}}, "HSE06-D3(BJ) against r²SCAN+rVV10": {"on_each_member's_sign": {"agree": 2, "disagree": 0}, "on_each_pair's_order": {"agree": 1, "disagree": 0}, "mean_difference": -0.37, "mean_absolute_difference_as_percent_of_the_mean_size": 9.4, "mean_absolute_difference_in_changes_between_members_as_percent_of_their_mean_size": 4.5}, "rev-vdW-DF2 against r²SCAN+rVV10": {"on_each_member's_sign": {"agree": 2, "disagree": 0}, "on_each_pair's_order": {"agree": 1, "disagree": 0}, "mean_difference": -0.845, "mean_absolute_difference_as_percent_of_the_mean_size": 21.6, "mean_absolute_difference_in_changes_between_members_as_percent_of_their_mean_size": 6.8}, "ωB97M-V against r²SCAN+rVV10": {"on_each_member's_sign": {"agree": 2, "disagree": 0}, "on_each_pair's_order": {"agree": 1, "disagree": 0}, "mean_difference": -0.045, "mean_absolute_difference_as_percent_of_the_mean_size": 1.1, "mean_absolute_difference_in_changes_between_members_as_percent_of_their_mean_size": 6.8}, "RPBE against r²SCAN+rVV10": {"on_each_member's_sign": {"agree": 2, "disagree": 0}, "on_each_pair's_order": {"agree": 1, "disagree": 0}, "mean_difference": -1.76, "mean_absolute_difference_as_percent_of_the_mean_size": 45.0, "mean_absolute_difference_in_changes_between_members_as_percent_of_their_mean_size": 6.8}}}, {"quantity": "the energy to take up the last ligand from another reagent, in eV", "methods_and_checks": ["A model of a step in thermal atomic layer etching. Materials and reagents are varied systematically, so this pair needn't be a known or workable etch. Each value is the energy of its equation's right side less the left, so a large positive one is a very unfavourable step. What isn't in square brackets is a gas. Each gas is the one written molecule, though some would condense or form dimers, as those of Al and Ga do strongly. Plane-wave PAW DFT, with no zero-point terms. Learned potentials proposed the structures, r²SCAN+rVV10 converged them, and any other method is a single point on those. RPBE has no dispersion term, so can put a state that dispersion binds, as it does a large adsorbed molecule, far too high. This sort missed our check against the temperatures at which chlorosilanes and TiCl₄ begin to etch fluoride powders, which tests only an order. Over 17 cases, the energy of an atom's whole removal from one flat face in r²SCAN+rVV10 put 28 of 38 like pairs (74%) in the measured order, where the mark was 75% and chance gives 50%. Those cases rest on seven slabs, and no other ligand or sort of surface was tested. With two or more ligands on the atom, one search alone can miss a far lower form. "], "members": [{"member": "1", "note": "[surface] + Si(CH₃)₃(OCH₃) → [Cd with 1 OCH₃] + SiF(CH₃)₃. By a learned potential, the surface with 1 OCH₃ on its Cd atom and 1 F fewer is metastable by about 0.7 eV.", "r²SCAN+rVV10": -0.25, "HSE06-D3(BJ)": -0.26, "rev-vdW-DF2": -0.3, "RPBE": -0.17, "ωB97M-V": -0.21}, {"member": "2", "note": "[Cd with 1 OCH₃] + Si(CH₃)₃(OCH₃) → [Cd with 2 OCH₃] + SiF(CH₃)₃. By a learned potential, the surface with 2 OCH₃ on its Cd atom and 2 F fewer is metastable by about 0.8 eV.", "r²SCAN+rVV10": -0.21, "HSE06-D3(BJ)": -0.24, "rev-vdW-DF2": -0.27, "RPBE": -0.12, "ωB97M-V": -0.19}], "agreement": {"margin": 0.03, "all methods but RPBE": {"on_each_member's_sign": {"agree": 2, "disagree": 0}, "on_each_pair's_order": {"agree": 0, "disagree": 0, "too_close_to_tell": 1}}, "all methods": {"on_each_member's_sign": {"agree": 2, "disagree": 0}, "on_each_pair's_order": {"agree": 0, "disagree": 0, "too_close_to_tell": 1}}, "HSE06-D3(BJ) against r²SCAN+rVV10": {"on_each_member's_sign": {"agree": 2, "disagree": 0}, "on_each_pair's_order": {"agree": 0, "disagree": 0, "too_close_to_tell": 1}, "mean_difference": -0.02, "mean_absolute_difference_as_percent_of_the_mean_size": 8.7, "mean_absolute_difference_in_changes_between_members_as_percent_of_their_mean_size": 50.0}, "rev-vdW-DF2 against r²SCAN+rVV10": {"on_each_member's_sign": {"agree": 2, "disagree": 0}, "on_each_pair's_order": {"agree": 0, "disagree": 0, "too_close_to_tell": 1}, "mean_difference": -0.055, "mean_absolute_difference_as_percent_of_the_mean_size": 23.9, "mean_absolute_difference_in_changes_between_members_as_percent_of_their_mean_size": 25.0}, "ωB97M-V against r²SCAN+rVV10": {"on_each_member's_sign": {"agree": 2, "disagree": 0}, "on_each_pair's_order": {"agree": 0, "disagree": 0, "too_close_to_tell": 1}, "mean_difference": 0.03, "mean_absolute_difference_as_percent_of_the_mean_size": 13.0, "mean_absolute_difference_in_changes_between_members_as_percent_of_their_mean_size": 50.0}, "RPBE against r²SCAN+rVV10": {"on_each_member's_sign": {"agree": 2, "disagree": 0}, "on_each_pair's_order": {"agree": 1, "disagree": 0}, "mean_difference": 0.085, "mean_absolute_difference_as_percent_of_the_mean_size": 37.0, "mean_absolute_difference_in_changes_between_members_as_percent_of_their_mean_size": 25.0}}}, {"quantity": "the energy of the whole removal from this site by that reagent, in eV", "methods_and_checks": ["A model of a step in thermal atomic layer etching. Materials and reagents are varied systematically, so this pair needn't be a known or workable etch. Each value is the energy of its equation's right side less the left, so a large positive one is a very unfavourable step. What isn't in square brackets is a gas. Each gas is the one written molecule, though some would condense or form dimers, as those of Al and Ga do strongly. Plane-wave PAW DFT, with no zero-point terms. Learned potentials proposed the structures, r²SCAN+rVV10 converged them, and any other method is a single point on those. RPBE has no dispersion term, so can put a state that dispersion binds, as it does a large adsorbed molecule, far too high. This sort missed our check against the temperatures at which chlorosilanes and TiCl₄ begin to etch fluoride powders, which tests only an order. Over 17 cases, the energy of an atom's whole removal from one flat face in r²SCAN+rVV10 put 28 of 38 like pairs (74%) in the measured order, where the mark was 75% and chance gives 50%. Those cases rest on seven slabs, and no other ligand or sort of surface was tested. With two or more ligands on the atom, one search alone can miss a far lower form. "], "members": [{"member": "1", "note": "[surface] + Si(CH₃)₃(OCH₃) → [vacancy] + CdF(OCH₃) + SiF(CH₃)₃.", "r²SCAN+rVV10": 4.63, "HSE06-D3(BJ)": 4.1, "rev-vdW-DF2": 3.62, "RPBE": 2.22, "ωB97M-V": 4.64}, {"member": "2", "note": "[surface] + 2 Si(CH₃)₃(OCH₃) → [vacancy] + Cd(OCH₃)₂ + 2 SiF(CH₃)₃.", "r²SCAN+rVV10": 4.52, "HSE06-D3(BJ)": 4.01, "rev-vdW-DF2": 3.52, "RPBE": 2.07, "ωB97M-V": 4.59}], "agreement": {"margin": 0.03, "all methods but RPBE": {"on_each_member's_sign": {"agree": 2, "disagree": 0}, "on_each_pair's_order": {"agree": 1, "disagree": 0}}, "all methods": {"on_each_member's_sign": {"agree": 2, "disagree": 0}, "on_each_pair's_order": {"agree": 1, "disagree": 0}}, "HSE06-D3(BJ) against r²SCAN+rVV10": {"on_each_member's_sign": {"agree": 2, "disagree": 0}, "on_each_pair's_order": {"agree": 1, "disagree": 0}, "mean_difference": -0.52, "mean_absolute_difference_as_percent_of_the_mean_size": 11.4, "mean_absolute_difference_in_changes_between_members_as_percent_of_their_mean_size": 18.2}, "rev-vdW-DF2 against r²SCAN+rVV10": {"on_each_member's_sign": {"agree": 2, "disagree": 0}, "on_each_pair's_order": {"agree": 1, "disagree": 0}, "mean_difference": -1.0, "mean_absolute_difference_as_percent_of_the_mean_size": 22.0, "mean_absolute_difference_in_changes_between_members_as_percent_of_their_mean_size": 9.1}, "ωB97M-V against r²SCAN+rVV10": {"on_each_member's_sign": {"agree": 2, "disagree": 0}, "on_each_pair's_order": {"agree": 1, "disagree": 0}, "mean_difference": 0.04, "mean_absolute_difference_as_percent_of_the_mean_size": 0.9, "mean_absolute_difference_in_changes_between_members_as_percent_of_their_mean_size": 54.5}, "RPBE against r²SCAN+rVV10": {"on_each_member's_sign": {"agree": 2, "disagree": 0}, "on_each_pair's_order": {"agree": 1, "disagree": 0}, "mean_difference": -2.43, "mean_absolute_difference_as_percent_of_the_mean_size": 53.1, "mean_absolute_difference_in_changes_between_members_as_percent_of_their_mean_size": 36.4}}}]}